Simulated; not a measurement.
{"formula": "Cu13Ge3WS16", "space_group": "P-43n", "property": "orbital make-up of the electronic states", "method": {"name": "r²SCAN, with Löwdin's projections of the states", "program": "our DFT code", "known_error": "In our tests on 61 crystals, our DFT code and VASP agreed within 0.05 eV on a centre and 1 point on a share nine times in ten, but another choice of orbitals often changes a share by 10 to 60% of itself, and typically moves a centre by 0.1 eV, or by 0.3 for an early metal's d and 0.7 for a metal's p."}, "notes": ["Our DFT code projects the states on free atoms' orbitals, made orthogonal by Löwdin's method, and our own script averages over energy, so counts and shares are approximate.", "A shell's centre is the mean energy of the middle 80% of its filled states, over all its element's atoms, and its marks are the means around their 10% and 90% points. Its count includes its share of the bonds, so a formally empty shell has one too.", "Energies are from the Fermi level, and states are counted down to −12 eV, or −17 for Ge 4s, Ge 4p, W 5d and S 3p. A shell may have gaps between its marks, so its centre is a mean and needn't be a level. Weight in a distant band can pull a mark far out, and the centre too.", "Densities of states are of both spins, and are converged to about 5%, except beside narrow peaks and in dips. Those at the Fermi level are averaged over about 0.1 eV, so beside a steep edge they take in its tail.", "The rest of the states lies in shells that aren't named, such as most elements' outer s, or in no orbital, as between the atoms. Most metals' empty p shells aren't projected on, so their neighbours' counts and shares take in part of that weight.", "These states are calculated without spin–orbit coupling, which would split W 5d."], "values": {"filled_shells": {"Cu 3d": {"electrons_per_atom": 9.7, "centre_eV": -2.28, "lower_mark_eV": -4.3, "upper_mark_eV": -1.0}, "Ge 4s": {"electrons_per_atom": 1.3, "centre_eV": -10.6, "lower_mark_eV": -15.1, "upper_mark_eV": -5.4}, "Ge 4p": {"electrons_per_atom": 2.2, "centre_eV": null, "lower_mark_eV": null, "upper_mark_eV": -2.0}, "W 5d": {"electrons_per_atom": 5.0, "centre_eV": -4.63, "lower_mark_eV": null, "upper_mark_eV": -1.4}, "S 3p": {"electrons_per_atom": 4.7, "centre_eV": -4.27, "lower_mark_eV": -6.6, "upper_mark_eV": -0.9}}, "states_at_the_fermi_level_per_eV_per_atom": 0.29, "mean_states_per_eV_per_atom_in_ranges_from_the_fermi_level": {"−1.5 to 0 eV": 0.87, "−0.3 to 0 eV": 0.49, "0 to 0.3 eV": 0.099, "0 to 1.5 eV": 0.17}, "shares_at_the_fermi_level_percent": {"Cu 3d": 47, "S 3p": 45, "W 5d": 2, "Ge 4p": 1, "the rest": 4}, "states_at_the_fermi_level_per_eV_per_atom_of_its_element": {"Cu 3d": 0.34, "Ge 4s": 0.004, "Ge 4p": 0.025, "W 5d": 0.23, "S 3p": 0.27}}, "structure": {"cell": {"a": 10.561}, "sites": [["Cu", "6c", 0.25, 0.5, 0], ["Cu", "8e", 0.2451, 0.2451, 0.2451], ["Cu", "12f", 0.2589, 0, 0], ["Ge", "6d", 0.25, 0, 0.5], ["W", "2a", 0, 0, 0], ["S", "8e", 0.3762, 0.3762, 0.3762], ["S", "24i", 0.1213, 0.3737, 0.6286]], "relaxed_in": "r²SCAN", "starting_structure": "a measured one from the Crystallography Open Database"}, "ground_state": {"method": "r²SCAN", "program": "our DFT code", "energy_above_hull_meV_per_atom": 3, "magnetic_order": "none"}, "notes_on_the_results": {"notes": ["Part of Ge 4p lies far down, among the s bands, which pull its lower mark down to −13.9 eV, and can pull its centre too, which comes out at −7.01 eV, so neither is given as a value.", "Part of W 5d lies far down, among the s bands, which pull its lower mark down to −9.3 eV, so that isn't given as a value.", "Within 1.5 eV of the Fermi level the density of states, per eV and atom and averaged over about 0.1 eV, is highest (1.55) at the lower end of that range. Unaveraged, it is under 0.002, as in a gap or a very light band, from about +0.13 to +1.03 eV.", "The remaining notes are on the crystal's structure and ground state.", "The ground state's Fermi level lies less than 0.1 eV below a gap of about 1.0 eV, with 2 holes between them for every 66 atoms."]}, "run_times": {"this_property": ["Our DFT code, r²SCAN single point with density of states (66 atoms, 4×4×4 k-mesh, 7×7×7 k-mesh for the density of states): 6.8 min on 16 vCPUs (AMD EPYC)."]}}